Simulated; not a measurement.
{"formula": "CeSe2S", "space_group": "P2_1/m", "property": "lattice thermal conductivity", "of": {"temperature_K": 600}, "method": {"name": "the phonons' Boltzmann equation with three-phonon, four-phonon and isotope scattering, and wave-like tunnelling between branches, on forces from r²SCAN+rVV10", "program": "The DFT code, phono3py 4.13 and FourPhonon 1.3, with our own scripts for the force constants", "known_error": "In our test of r²SCAN+rVV10 near 300 K on 14 crystals of layers or chains, and none of molecules, it was typically a factor of 1.4 from the measured value, and mostly too high."}, "notes": ["The crystal is taken as perfectly ordered, and any mixing of its elements on one kind of site, as in a solid solution, would usually lower the conductivity, and greatly if their masses differ widely.", "The conductivity is a mean over directions, for the perfect lattice as it is at 0 K, whether or not that survives to this temperature.", "The force constants were fitted to the forces in 178 randomly displaced supercells, with Born charges found by perturbation theory with r²SCAN.", "The strongest bonds set the cubic forces' share, which says little of a loosely held atom.", "The carriers' medians are weighted by the heat that each mode carries, and that of the free path needn't be the product of the other two. These medians follow whichever modes still carry the heat, so more scattering can raise them.", "Branches are counted from the lowest at each wavevector.", "The phonons' mesh has 1,309 wavevectors, and a listed mode's share of the heat is that of all its equivalent wavevectors together. The modes nearest Γ also stand for the longer waves that the mesh misses, so their shares, and those of the lowest frequencies, depend on the mesh. The four-phonon rates are sampled at random, so the lifetime and share of a mode that is scattered mostly that way can be far off.", "Tunnelling between branches is in the conductivity, and is left out of the shares of the heat and of the medians.", "An element's sites are numbered in the order in which the structure lists them.", "Wavevectors q are in the reciprocal axes of the conventional cell.", "The remaining notes are on the crystal's structure and ground state.", "r²SCAN leaves the 4f electron of trivalent Ce at the Fermi level, which can make an insulator a metal. A partly filled 4f shell has several states in r²SCAN, and a calculation can end in one that is up to 0.1 eV per atom above the lowest."], "caution": "Some of these results are doubtful; see the notes after them.", "values": {"conductivity_W_per_m_K": 0.97, "conductivity_by_axis_W_per_m_K": {"a": null, "b": 1.3, "c": null}, "principal_conductivities_W_per_m_K": [null, null, 1.3], "isotopically_pure_conductivity_W_per_m_K": 0.97, "conductivity_in_100_nm_grains_W_per_m_K": 0.83, "frequency_below_which_heat_is_carried_in_100_nm_grains_cm-1": {"50%": 42, "90%": 137}, "percent_of_heat_by_the_lowest_three_branches_in_100_nm_grains": 67, "lattice_thermal_diffusivity_mm2_per_s": 0.62, "isochoric_heat_capacity_MJ_per_m3_K": 1.56, "heat_carriers": {"median_free_path_nm": 7.2, "median_speed_km_per_s": 1.6, "median_lifetime_ps": 4.4, "percent_of_heat_capacity_that_carries_half_the_heat": 1.9}, "frequency_below_which_heat_is_carried_cm-1": {"50%": 37, "90%": 118}, "percent_of_heat_by_frequency_cm-1": {"0 to 25": 35, "25 to 50": 30, "50 to 75": 17, "75 to 100": 6, "100 to 125": 3, "125 to 150": 2, "150 to 175": 1, "175 to 200": 0, "200 to 225": 2, "225 to 250": 3, "over 250": 2}, "percent_of_heat_by_branch": {"1": 21, "2": 27, "3": 23, "4": 4, "5": 4, "6": 2, "7 to 24": 18}, "modes_that_carry_the_most_heat": [{"branch": 3, "at": "q = (0, 1/17, 0)", "equivalent_wavevectors": 2, "frequency_cm-1": 19, "speed_km_per_s": 4.0, "lifetime_ps": 54, "percent_of_heat": 5.2}, {"branch": 3, "at": "q = (0, 1/17, 1/7)", "equivalent_wavevectors": 4, "frequency_cm-1": 23, "speed_km_per_s": 3.3, "lifetime_ps": 16, "percent_of_heat": 2.0}, {"branch": 2, "at": "q = (1/11, 1/17, 0)", "equivalent_wavevectors": 4, "frequency_cm-1": 18, "speed_km_per_s": 2.5, "lifetime_ps": 19, "percent_of_heat": 1.4}, {"branch": 2, "at": "q = (0, 1/17, 1/7)", "equivalent_wavevectors": 4, "frequency_cm-1": 12, "speed_km_per_s": 1.7, "lifetime_ps": 44, "percent_of_heat": 1.4}, {"branch": 3, "at": "q = (0, 0, 1/7)", "equivalent_wavevectors": 2, "frequency_cm-1": 14, "speed_km_per_s": 2.6, "lifetime_ps": 28, "percent_of_heat": 1.3}, {"branch": 3, "at": "q = (1/11, 1/17, 0)", "equivalent_wavevectors": 4, "frequency_cm-1": 25, "speed_km_per_s": 3.2, "lifetime_ps": 9.7, "percent_of_heat": 1.2}, {"branch": 3, "at": "q = (1/11, 0, 0)", "equivalent_wavevectors": 2, "frequency_cm-1": 21, "speed_km_per_s": 3.7, "lifetime_ps": 11, "percent_of_heat": 1.1}, {"branch": 3, "at": "q = (1/11, 1/17, −1/7)", "equivalent_wavevectors": 4, "frequency_cm-1": 26, "speed_km_per_s": 3.0, "lifetime_ps": 9.4, "percent_of_heat": 0.9}], "heat_capacity_weighted_anharmonic_linewidth_percent_of_frequency": 6.9, "that_linewidth_without_four_phonon_scattering_percent": 3.7, "cubic_forces_at_classical_thermal_displacements_percent_of_harmonic": 29, "four_phonon_percent_of_heat_carrying_phonons_scattering": 28, "tunnelling_percent_of_conductivity": 13}, "structure": {"cell": {"a": 5.504, "b": 4.096, "c": 9.356, "beta": 97.28}, "sites": [["Ce", "2e", 0.2187, 0.25, 0.3551], ["Se", "2e", 0.0466, 0.25, 0.8238], ["Se", "2e", 0.6293, 0.25, 0.8443], ["S", "2e", 0.735, 0.25, 0.4419]], "relaxed_in": "r²SCAN+rVV10", "starting_structure": "a guess, made by putting other elements into another crystal's structure, and relaxing or resizing it with learned potentials"}, "ground_state": {"method": "r²SCAN+rVV10", "program": "dft", "energy_above_hull_meV_per_atom": 12, "magnetic_order": "none"}, "notes_on_the_results": {"notes": ["The direction of the lowest principal value lies 1° from the normal to a and b.", "The lowest value by direction isn't settled, since much of it is tunnelling between modes, which this method overestimates across weakly bound layers or chains. So only the highest counts as a value.", "The conductivity would be 57% higher without four-phonon scattering, and 3% lower in the relaxation-time approximation. The rise without four-phonon scattering is more than those collisions' share suggests, partly since it rests on modes with little other scattering, which are sampled coarsely.", "Our own correction for the longest sound waves, which phono3py's mesh samples poorly, gives 8% of the conductivity.", "The grains' walls are taken to scatter every phonon. The conductivity in grains includes 0.12 W/(m K) of tunnelling, which was calculated again with the walls' scattering added to the modes' widths.", "Tunnelling isn't calculated again for the mean values without four-phonon scattering and with one isotope of each element, but is held at 0.12 W/(m K).", "By the fitted force constants, the lowest optical mode at Γ is 36 cm⁻¹, with 97% of its kinetic energy on Se (56% on Se2 and 42% on Se1); and the lowest mode of the waves that double the cell, at q = (0, 0, 1/2), is 14 cm⁻¹, moving the atoms mostly along a, with 45% of its kinetic energy on Ce, 45% on Se (23% on Se1 and 22% on Se2) and 10% on S. Under 40 cm⁻¹ the fit can be off by tens of cm⁻¹, and can hide a weak instability. A mode can be low because its atoms are heavy, so these shares needn't show which atom is held most loosely.", "At 600 K its phonons are strongly damped. Heat then also shifts their frequencies, which is left out, and can change the value by a third or more.", "A separate calculation of its harmonic spectrum, by frozen waves, found no imaginary mode at its own wavevectors.", "The remaining notes are on the crystal's structure and ground state.", "Another structure of this formula, one from Alexandria in space group Cmcm, lies 11 meV per atom below the crystal.", "At its size, the gap in r²SCAN+rVV10 is typically 20 to 40% too narrow, by our tests, and can be under half the real one.", "Its Ce comes out tetravalent, with no moment, which is doubtful in a compound without N, O, F or Cl: in our tests Ce was trivalent in all 30 such compounds that had a gap and a measured structure, though most of their formulas ask for that. So the real crystal, if it exists, may have moments on Ce, and then a narrower gap or none, whatever the method's usual error."]}, "run_times": {"this_property": ["Drawing of randomly displaced supercells: 2 s on 4 vCPUs (AMD EPYC).", "r²SCAN+rVV10 single point, 136 runs: from 6 s (32 atoms, 8 k-points) to 92 s (40 atoms, 18 k-points) on 16 vCPUs, summing to 32 min.", "r²SCAN+rVV10 single point, 46 runs: from 22 s (24 atoms, 8 k-points) to 49 s (24 atoms, 12 k-points) on 4 vCPUs (Intel Xeon), summing to 27 min.", "r²SCAN DFPT permittivity and Born charges with their ground state (8 atoms, 120 k-points, 480-point k-mesh for the field's response in a reduced basis, 840-point k-mesh for the sum of the electric susceptibility): 2.4 min on 16 vCPUs (AMD EPYC).", "phono3py and FourPhonon, phonon Boltzmann transport with three-phonon scattering and randomly sampled four-phonon processes, after a fit of force constants to given forces (8 atoms, 1,309 three-phonon q-points): 4.1 min on 16 vCPUs (Intel Xeon).", "Together these used 12 vCPU-hours."]}}